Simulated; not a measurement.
{"formula": "NaPdF4", "space_group": "P2_1/c", "property": "relaxed structure and formation energy", "method": {"name": "r²SCAN", "program": "dft", "known_error": "On oxides and halides in our tests, it missed measured formation enthalpies by 0.07 eV per atom and volumes by 1% on average. Its competing phases and elements may have used any of our builds. Put on one zero, their energies agreed within 0.13 meV per atom in nine of ten, but about one magnetic run in fifty ended in another state."}, "notes": ["A learned potential took the relaxation's first steps, and DFT finished it. No distortion of lower symmetry was looked for, except any that an order of spins or orbitals brings, so the crystal may be unstable against one.", "The hull is built from a list of measured and predicted phases of these elements, in the same method. Most of those were relaxed by a learned potential and then loosely by DFT, which in a few left the potential's cell as it was.", "In our tests the cohesive energies of 22 transition metals missed by 0.4 eV per atom on average, and a compound carries its elements' errors in proportion.", "A label such as F1 counts that element's sites, in the structure's order.", "The formation energy is relative to bcc Na, fcc Pd (ferromagnetic in r²SCAN, unlike the real metal; the moments lower that metal by about 10 meV per Pd atom) and F₂ molecules.", "Our list of phases has no other structure of this formula, so none was compared.", "r²SCAN can choose the wrong magnetic order, or give one to a crystal that really has none."], "caution": "Some of these results are doubtful; see the notes after them.", "values": {"formation_energy_eV_per_atom": -2.034, "energy_above_hull_meV_per_atom": 11, "cohesive_energy_eV_per_atom": 3.48, "band_gap_eV": 0.94, "gap_is_direct": false, "least_direct_gap_eV": 1.06, "density_g_per_cm3": 4.19, "volume_Å3_per_atom": 13.57, "magnetic_order": "antiferromagnetic", "kind_of_order_is_decided_in_this_method": true, "net_moment_μB_per_formula_unit": 0.0, "dimensions_of_bonding": 3, "is_polar": false, "nearest_neighbours_Å": {"Pd–F": 1.93, "Na–F": 2.24}, "neighbours": {"Na": "6 F (2 at 2.24, 2 at 2.28 and 2 at 2.34 Å) [NaF₆ octahedron, angles 72 to 108°]", "Pd": "6 F (2 at 1.93, 2 at 1.99 and 2 at 2.18 Å) [PdF₆ octahedron, uneven bonds, angles 82 to 98°]", "F1": "1 Pd at 1.93 Å and 2 Na at 2.24 and 2.28 Å", "F2": "2 Pd at 1.99 and 2.18 Å and 1 Na at 2.34 Å"}, "shortest_distances_of_other_pairs_Å": {"Na–Pd": 3.41, "Na–Na": 3.86, "Pd–Pd": 3.86}, "lowest_mixture_of_other_formulas": [{"formula": "Na2PdF6", "space_group": "P321", "share_of_atoms": 0.75, "formation_energy_eV_per_atom": -2.256, "structure_is_from": "the Materials Project"}, {"formula": "PdF2", "space_group": "Pa-3", "share_of_atoms": 0.25, "formation_energy_eV_per_atom": -1.412, "structure_is_from": "the Materials Project"}], "energy_above_that_mixture_meV_per_atom": 11}, "structure": {"cell": {"a": 5.89, "b": 4.936, "c": 5.946, "beta": 109.65}, "sites": [["Na", "2a", 0, 0, 0], ["Pd", "2d", 0.5, 0, 0.5], ["F", "4e", 0.1879, 0.1706, 0.3727], ["F", "4e", 0.3624, 0.7363, 0.673]], "relaxed_in": "r²SCAN", "before_relaxation": {"source": "a calculated one from the Open Quantum Materials Database", "space_group": "P2_1/c", "cell": {"a": 5.631, "b": 4.933, "c": 5.899, "beta": 110.46}, "sites": [["Na", "2a", 0, 0, 0], ["Pd", "2d", 0.5, 0, 0.5], ["F", "4e", 0.1641, 0.1618, 0.3752], ["F", "4e", 0.3685, 0.7287, 0.6893]]}}, "notes_on_the_results": {"notes": ["Through its 6 F, Na shares edges with 2 Pd, and corners with 4 Na (Na–F–Na 118°) and 4 Pd. Through its 6 F, Pd shares edges with 2 Na, and corners with 4 Na and 4 Pd (Pd–F–Pd 136°).", "The PdF₂ in the mixture lies 2 meV per atom below its usual form, which is in space group P4_2/mnm (COD 2310524).", "The band gap is indirect, from the zone-boundary point k = (0.5, 0.5, 0) to the zone-boundary point k = (0.5, 0.5, −0.5). The least direct gap lies at the zone-boundary point k = (0.5, 0.5, −0.5). Here k is in the reciprocal axes of the conventional cell.", "Without a U, the gap in r²SCAN of a compound with moments on an open d shell can be several times too narrow."]}, "run_times": {"relaxation_and_ground_state": ["The learned potential PET-MAD, first guess at the structure, which DFT may not use (12 atoms): 14 s on 4 vCPUs (AMD EPYC).", "r²SCAN single point, 3 runs (12 atoms): from 12 s to 31 s (both of those: 60 k-points, spin-polarised) on 4 vCPUs (Intel Xeon), summing to 64 s.", "r²SCAN single point, 18 runs (spin-polarised): from 9 s (12 atoms, 180 k-points, light settings) to 39 s (24 atoms, 90 k-points, light settings) on 16 vCPUs (Intel Xeon), summing to 5.6 min.", "r²SCAN relaxation, 3 runs (12 atoms, spin-polarised): from 22 s (120 k-points, 9 steps) to 49 s (120 k-points, 12 steps) on 16 vCPUs (Intel Xeon), summing to 94 s.", "r²SCAN single point with band energies, 2 runs (12 atoms, 240 k-points, spin-polarised): 20 s (bands at 31 k-points) and 32 s (bands at 372 k-points) on 16 vCPUs (Intel Xeon).", "Together these used 2.2 vCPU-hours."]}}